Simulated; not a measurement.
{"material": "amorphous Hf₈₀Ta₁₅La₅ oxide", "nominal_atomic_percent": {"Hf": 26.23, "La": 1.64, "O": 67.21, "Ta": 4.92}, "how_its_cells_were_made": "The learned potential PET-MAD-S 1.6 cooled 6 melts of about 99 atoms (starting temperature 3900 to 4500 K) at 86 to 99 K/ps, with its pressure corrected to DFT's, to 45% of their starting temperature, and then to 300 K in a few ps. VASP, in r²SCAN+rVV10 without spin, then relaxed each glass's atoms and volume at 0 K. Springs kept the hot anions from pairing. So fast a quench leaves more disorder than a real glass has, and the composition may really crystallise or unmix.", "cell": "Number 4 of 6. One cell's values scatter about the glass's.", "atoms_in_the_cell": {"Hf": 27, "La": 1, "O": 68, "Ta": 5}, "structure": {"method": "A learned potential's quench, last relaxed in r²SCAN+rVV10 by our DFT code.", "cubic_cell_side_angstrom": 10.823, "positions_angstrom": {"Hf": [[2.24, 4.45, 7.88], [4.93, 1.08, 3.92], [3.62, 6.9, 6.67], [3.59, 8.72, 3.89], [7.14, 6.05, 6.22], [0.87, 8.64, 7.62], [10.74, 3.57, 10.18], [2.39, 2.2, 1.31], [3.76, 4.59, 4.05], [5.67, 5.89, 9.03], [4.71, 2.31, 9.83], [7.74, 2.83, 9.15], [0.96, 10.23, 2.59], [0.13, 3.64, 3.31], [6.44, 10.31, 9.72], [8.01, 1.71, 1.42], [5.41, 4.61, 1.37], [9.9, 0.95, 4.69], [5.25, 3.34, 6.53], [2.08, 1.32, 5.4], [7.12, 0.65, 6.82], [9.24, 6.4, 9.27], [1.91, 1.4, 8.59], [7.26, 3.77, 3.72], [8.65, 6.46, 2.39], [8.97, 8.75, 4.76], [0.86, 6.94, 4.75]], "La": [[10.19, 10.6, 10.2]], "O": [[4.74, 8.67, 9.37], [5.32, 0.23, 5.96], [5.36, 9.7, 3.44], [0.94, 6.27, 2.34], [6.87, 5.64, 2.67], [5.07, 6.4, 0.19], [8.05, 0.48, 8.74], [8.88, 4.43, 9.63], [0.07, 1.79, 9.14], [0.88, 1.37, 3.57], [9.37, 6.97, 0.62], [10.39, 2.82, 5.21], [6.69, 0.78, 2.74], [9.82, 7.16, 3.86], [1.73, 2.65, 6.92], [3.55, 4.79, 6.2], [0.32, 5.03, 4.96], [0.31, 8.91, 1.16], [5.57, 6.86, 7.22], [5.77, 9.22, 0.66], [10.59, 8.39, 5.93], [8.44, 10.65, 5.54], [0.27, 5.66, 10.28], [6.46, 1.47, 10.57], [3.98, 3.36, 0.64], [4.4, 8.64, 5.78], [6.64, 2.27, 5.22], [7.13, 3.4, 1.62], [7.86, 8.45, 2.87], [2.91, 8.63, 7.68], [8.78, 2.85, 7.33], [3.03, 6.74, 4.61], [0.46, 0.28, 5.95], [5.82, 4.84, 5.09], [2.3, 7.48, 10.6], [4.13, 5.65, 2.48], [5.23, 3.36, 3.15], [3.9, 2.44, 5.13], [3.92, 3.06, 8.14], [1.87, 3.5, 9.59], [7.47, 7.82, 5.47], [9.09, 2.19, 10.68], [3.61, 5.87, 8.56], [1.51, 6.72, 6.8], [6.04, 4.05, 10.05], [2.97, 1.34, 10.33], [1.55, 8.68, 3.81], [10.4, 8.09, 9.01], [8.96, 5.94, 7.23], [6.21, 2.14, 7.92], [6.41, 9.73, 7.73], [9.33, 4.66, 2.72], [3.68, 1.21, 2.38], [6.54, 4.59, 7.65], [7.36, 6.93, 9.39], [8.37, 4.69, 5.18], [2.19, 3.62, 3.26], [8.01, 10.47, 0.75], [0.17, 4.55, 7.91], [1.0, 0.61, 1.01], [0.53, 3.28, 1.27], [3.47, 8.71, 1.84], [1.09, 10.32, 8.69], [3.1, 10.66, 4.36], [4.77, 0.31, 8.99], [8.98, 2.17, 3.17], [3.01, 0.37, 7.05], [9.95, 10.18, 3.4]], "Ta": [[4.05, 7.99, 0.18], [6.76, 9.74, 2.16], [9.81, 4.21, 6.47], [0.64, 7.06, 0.74], [4.41, 9.9, 7.36]]}}, "density": {"method": "The volume that VASP's r²SCAN+rVV10 gave after the learned potential's quench.", "known_error": "It was 4% from the measured density (root mean square) in 45 oxide glasses and dense films.", "g_per_cm3": 9.1}, "thermal_conductivity": {"method": "Calculated by the harmonic theory of Allen and Feldman, in r²SCAN+rVV10 without spin, by our plane-wave PAW DFT code. That relaxed the cell's atoms again at its volume, to 0.003 eV/Å, and found its force constants by perturbation theory, at 500 eV and Γ. They were interpolated to 4×4×4 wavevectors, with the long-ranged forces of the Born charges. A mode's diffusivity sums its couplings to the others by the heat flux, and we gave that sum's delta function a Gaussian's standard deviation of 1.1 meV, which is four spacings of the lower half of the modes. The modes have Bose–Einstein statistics, and the structure is frozen at every temperature. Anharmonicity, the long free paths of sound waves, any electrons' heat and a film's interfaces are left out.", "known_error": "It usually reads low, and it failed its check on films. For about 55 bulk oxide glasses at room temperature, it gave a median 0.8 of the measured value, and 0.65 to 1.1 for eight in ten. About a quarter of those were measured as diffusivities, which we multiplied by our own heat capacities. For 19 oxide and nitride films the median was 0.8 too, but that range was 0.5 to 1.6, and it predicted the changes between one laboratory's films no better than assuming none. In–Zn and In–Ga–Zn oxides read 0.45 to 0.75, and no oxide of Hf or Zr could be checked. Other temperatures are nearly unchecked, and the cold values can be much lower still, as Si₃N₄'s was at 100 K.", "cautions": ["Some of these results are doubtful; see the notes after them."], "at_300_k_w_per_m_k": 0.836, "along_x_y_and_z_at_300_k_w_per_m_k": [0.871, 0.801, 0.835], "by_temperature_w_per_m_k": {"100 K": 0.415, "150 K": 0.567, "200 K": 0.684, "250 K": 0.772, "300 K": 0.836, "400 K": 0.917, "500 K": 0.963, "600 K": 0.99}, "notes_on_the_results": {"cautions": ["In this cell, some interpolated modes away from Γ are imaginary, and are left out."]}}, "dielectric_response": {"method": "Perturbation theory in r²SCAN+rVV10 by our DFT code, on a shifted 2×2×2 mesh, with the ions' part from the harmonic modes at Γ. One soft mode can dominate that part in a cell.", "known_error": "These weren't themselves checked against measurements. In 356 oxide cells both constants were a median 2% above those of a method in VASP, whose static constant erred by about 25% against measured oxides. That one was 1.6 to 1.8 times too high for five of nine films with much La or Zr, and only 0.4 to 0.6 of the four highest measured constants, those of Nb₂O₅, SrTa₂O₆, LaLuO₃ and a bismuth borate.", "electronic_dielectric_constant": 4.4, "static_dielectric_constant": 20.7, "mean_born_charges_e": {"Hf": 5.0, "La": 4.36, "O": -2.48, "Ta": 5.87}}, "run_times": ["r²SCAN+rVV10 relaxation, perturbation theory with a field and Allen–Feldman sums in our DFT code (101 atoms): 870 s on 16 vCPUs (AMD EPYC)."]}